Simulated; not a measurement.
{"formula": "C11H16N2O2S", "space_group": "P-1", "property": "relaxed structure and formation energy", "method": {"name": "r²SCAN+rVV10", "program": "dft", "known_error": "On molecular and organic crystals with hydrogen in our tests, none with a Hubbard U, it put 14 formation energies 0.1 eV per atom below their measured enthalpies, and made volumes 5% too small, on average. Its competing phases and elements may have used any of our builds. Put on one zero, their energies agreed within 0.13 meV per atom in nine of ten, but about one magnetic run in fifty ended in another state."}, "notes": ["The hull is built from a list of measured and predicted phases of these elements, in the same method. Most of those were relaxed by a learned potential and then loosely by DFT, which in a few left the potential's cell as it was.", "The formation energy leaves out zero-point energy, which matters with so much hydrogen.", "The cohesive energy is relative to free atoms, and not to free molecules.", "An organic compound can lie far above the hull and still keep, since its bonds change only over high barriers.", "The groups are judged by their atoms' distances, and leave out bonds to metals.", "A label such as C1 counts that element's sites, in the structure's order.", "The formation energy is relative to graphite, H₂ molecules, O₂ molecules, N₂ molecules and orthorhombic S₈.", "Our list of phases has no other structure of this formula, so none was compared.", "In a crystal of molecules, the gap in r²SCAN+rVV10 was typically 35 to 45% narrower than by G₀W₀ in our tests."], "structure": {"cell": {"a": 7.747, "b": 8.722, "c": 9.046, "alpha": 104.7, "beta": 95.45, "gamma": 111.09}, "sites": [["C", "2i", 0.0069, 0.2134, 0.1437], ["C", "2i", 0.0365, 0.9519, 0.6787], ["C", "2i", 0.0536, 0.1003, 0.2062], ["C", "2i", 0.1263, 0.7251, 0.8052], ["C", "2i", 0.1274, 0.4344, 0.7832], ["C", "2i", 0.1686, 0.8902, 0.6248], ["C", "2i", 0.2152, 0.7735, 0.6851], ["C", "2i", 0.2627, 0.4179, 0.6754], ["C", "2i", 0.2702, 0.5184, 0.5598], ["C", "2i", 0.4458, 0.2093, 1.0018], ["C", "2i", 0.4695, 0.8004, 0.5439], ["H", "2i", -0.0172, 0.386, 0.7165], ["H", "2i", 0.0025, 0.0415, 0.63], ["H", "2i", 0.0723, 0.256, 0.0529], ["H", "2i", 0.1245, 0.3588, 0.8627], ["H", "2i", 0.1558, 0.051, 0.1649], ["H", "2i", 0.129, 0.4713, 0.4864], ["H", "2i", 0.2352, 0.9311, 0.5335], ["H", "2i", 0.2136, 0.2812, 0.6084], ["H", "2i", 0.3609, 0.4926, 0.4803], ["H", "2i", 0.3454, 0.1386, 0.8905], ["H", "2i", 0.4043, 0.4556, 0.7429], ["H", "2i", 0.3995, 0.7772, 0.4238], ["H", "2i", 0.4121, 0.3139, 0.0683], ["H", "2i", 0.4139, 0.2413, 0.4624], ["H", "2i", 0.4487, 0.1218, 0.0684], ["H", "2i", 0.4714, 0.0618, 0.3929], ["O", "2i", 0.2938, 0.8428, 0.1366], ["O", "2i", 0.3239, 0.5625, 0.1043], ["N", "2i", 0.1707, 0.6127, 0.8784], ["N", "2i", 0.3455, 0.7074, 0.6312], ["S", "2i", 0.3292, 0.7009, 0.0427]], "relaxed_in": "r²SCAN+rVV10", "before_relaxation": {"source": "a measured one from the Crystallography Open Database", "space_group": "P-1", "cell": {"a": 7.915, "b": 8.854, "c": 9.173, "alpha": 104.51, "beta": 95.73, "gamma": 110.41}, "sites": [["C", "2i", 0.0009, 0.2136, 0.1442], ["C", "2i", 0.0385, 0.948, 0.6801], ["C", "2i", 0.0486, 0.1028, 0.2061], ["C", "2i", 0.1297, 0.7264, 0.8059], ["C", "2i", 0.1349, 0.4407, 0.7854], ["C", "2i", 0.1671, 0.8864, 0.6269], ["C", "2i", 0.2143, 0.7729, 0.6873], ["C", "2i", 0.265, 0.4232, 0.6778], ["C", "2i", 0.2704, 0.5221, 0.5632], ["C", "2i", 0.4501, 0.2133, 0.9999], ["C", "2i", 0.4663, 0.7999, 0.5494], ["H", "2i", 0.009, 0.394, 0.725], ["H", "2i", 0.011, 0.01, 0.634], ["H", "2i", 0.058, 0.251, 0.063], ["H", "2i", 0.125, 0.375, 0.857], ["H", "2i", 0.1363, 0.0627, 0.1721], ["H", "2i", 0.139, 0.479, 0.503], ["H", "2i", 0.209, 0.913, 0.545], ["H", "2i", 0.221, 0.304, 0.616], ["H", "2i", 0.355, 0.5, 0.488], ["H", "2i", 0.3621, 0.1427, 0.9062], ["H", "2i", 0.397, 0.457, 0.741], ["H", "2i", 0.41, 0.783, 0.447], ["H", "2i", 0.4152, 0.3041, 0.0483], ["H", "2i", 0.438, 0.245, 0.451], ["H", "2i", 0.4531, 0.1472, 0.0679], ["H", "2i", 0.481, 0.073, 0.394], ["O", "2i", 0.294, 0.8418, 0.1313], ["O", "2i", 0.3228, 0.5673, 0.1039], ["N", "2i", 0.1758, 0.6159, 0.8794], ["N", "2i", 0.345, 0.7078, 0.6353], ["S", "2i", 0.3289, 0.7022, 0.0413]]}}, "values": {"formation_energy_eV_per_atom": -0.175, "energy_above_hull_meV_per_atom": 195, "cohesive_energy_eV_per_atom": 4.57, "band_gap_eV": 3.42, "gap_is_direct": false, "least_direct_gap_eV": 3.48, "density_g_per_cm3": 1.48, "volume_Å3_per_atom": 8.43, "magnetic_order": "none", "covalent_groups_of_non_metals_per_formula_unit": {"C11H16N2O2S": 1}, "dimensions_of_bonding": 0, "is_polar": false, "nearest_neighbours_Å": {"C–H": 1.08, "C–C": 1.39, "C–N": 1.4, "O–S": 1.44}, "neighbours": {"C1, C2, C3 and C6": "1 H at 1.08 Å and 2 C at 1.39 to 1.40 Å (C–C–C 119 to 121°)", "C4 and C7": "2 C at 1.39 to 1.41 Å and 1 N at 1.40 to 1.43 Å", "C5 and C9": "2 H at 1.09 to 1.10 Å (106 to 107° apart), 1 N at 1.47 Å and 1 C at 1.52 Å (N–C–C 114 to 115°)", "C8": "2 H at 1.09 Å (107° apart) and 2 C at 1.52 Å (C–C–C 113°)", "C10": "3 H at 1.09 Å and 1 S at 1.77 Å", "C11": "3 H (2 at 1.09 and 1 at 1.10 Å) and 1 N at 1.45 Å", "H1, H2, H3, H4, H5, H6, H7, H8, H9, H10, H11, H12, H13, H14, H15 and H16": "1 C at 1.08 to 1.10 Å", "O1 and O2": "1 S at 1.44 Å", "N1": "2 C at 1.43 and 1.47 Å (119° apart) and 1 S at 1.64 Å", "N2": "3 C (1 at 1.40, 1 at 1.45 and 1 at 1.47 Å)", "S": "2 O at 1.44 Å (119° apart), 1 N at 1.64 Å and 1 C at 1.77 Å"}, "lowest_mixture_of_other_formulas": [{"formula": "(NH4)2S", "space_group": "Fm-3m", "share_of_atoms": 0.344, "formation_energy_eV_per_atom": -0.377, "structure_is_from": "OQMD"}, {"formula": "C", "share_of_atoms": 0.312}, {"formula": "H2O", "space_group": "R-3", "share_of_atoms": 0.188, "formation_energy_eV_per_atom": -1.067, "structure_is_from": "the Materials Project"}, {"formula": "CH4", "space_group": "I-43m", "share_of_atoms": 0.156, "formation_energy_eV_per_atom": -0.258, "structure_is_from": "the Materials Project"}], "energy_above_that_mixture_meV_per_atom": 195}, "measured": ["Measured at 173 K: a = 7.915 Å, b = 8.854 Å, c = 9.173 Å, α = 104.51°, β = 95.73° and γ = 110.41° (Yoneda et al., The Journal of organic chemistry, 2014; COD 4029529). The relaxed volume is 5.4% smaller. In the measured cell, the relaxed fractional coordinates put every atom but H within 0.07 Å of its measured place, and every H within 0.32 Å. A measured place of H is often rough, above all where it was found with X-rays, which hardly see H and put it too near the atom that it is bonded to."], "notes_on_the_results": {"notes": ["DFT reaches this structure both by itself and after a learned potential has taken the relaxation's first steps. No distortion of lower symmetry was looked for, except any that an order of spins or orbitals brings, so the crystal may be unstable against one.", "Its volume ends 5% smaller than in the measured structure from which it began. The calculation leaves out thermal and zero-point expansion.", "The strongest bonds, judged by their lengths, form separate C₁₁H₁₆O₂N₂S groups, and the shortest contact between those is H–H at 2.10 Å. Between atoms other than H it is C–O at 3.28 Å.", "No moments survive from a start with parallel spins.", "The band gap is indirect, from the zone-boundary point k = (0.5, 0, 0) to the zone-boundary point k = (0, 0.5, 0). The least direct gap lies at the zone-boundary point k = (0, 0.5, 0). Here k is in the reciprocal axes of the conventional cell."]}, "run_times": {"relaxation_and_ground_state": ["The learned potential PET-MAD, first guess at the structure, which DFT may not use (64 atoms): 39 s on 4 vCPUs (AMD EPYC).", "r²SCAN+rVV10 single point, 2 runs (64 atoms, 18 k-points, spin-polarised): 14 to 16 s each on 16 vCPUs (AMD EPYC).", "r²SCAN+rVV10 relaxation, 4 runs (64 atoms): from 21 s (18 k-points, 7 steps) to 30 s (18 k-points, 12 steps) on 16 vCPUs (AMD EPYC), summing to 99 s.", "r²SCAN+rVV10 single point with band energies, 3 runs (64 atoms, 3×3×3 k-mesh): from 15 s (bands at 30 k-points) to 33 s (bands at 107 k-points) on 16 vCPUs (AMD EPYC), summing to 69 s.", "Together these used 55 vCPU-minutes."]}}